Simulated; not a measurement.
{"formula": "MnCr3P6Te2O24", "space_group": "P1", "property": "electric field gradients and quadrupole couplings", "method": {"name": "r²SCAN+U (U = 1.7 eV on Mn and 1 eV on Cr)", "program": "dft", "known_error": "In our tests on 74 crystals, none a known magnet or with a U, 83 quadrupole couplings lay typically 10% from the measured ones, but small ones can be far off, and in four salts with nearly degenerate d orbitals Fe's Mössbauer splittings were mostly 1.6 to 3 times too large."}, "notes": ["The gradients are for atoms at rest. Vzz is the tensor's principal value of largest size. A coupling is the size of eQVzz/h, for the isotope's tabulated quadrupole moment Q (Stone, IAEA, INDC(NDS)-0833, 2021). A site's number counts its element's sites in the structure's order.", "Spin–orbit coupling is left out, which can move the gradients at and beside Te. In our tests it moved some heavy elements' by next to nothing, and Bi's in Bi₂Se₃ by over half.", "The gradients are those of the magnetic state, whose order, uneven filling of the orbitals or slight distortion can give a site a gradient or an asymmetry that the structure's symmetry forbids. Where it makes a site's atoms differ, the largest is given. An NQR line leaves out the hyperfine field of that order, which would split it.", "The remaining notes are on the crystal's structure and ground state.", "In our tests on oxides, the gap in r²SCAN with a U missed measured ones by 0.5 eV on average, and was about as often too wide as too narrow.", "With spin–orbit coupling a gap in r²SCAN+U is usually too narrow, so it needn't be nearer the real one than the gap without.", "r²SCAN+U can choose the wrong magnetic order, or give one to a crystal that really has none."], "caution": "Some of these results are doubtful; see the notes after them.", "values": {"sites": {"Mn": {"Vzz_1e21_V_per_m2": 8.34, "asymmetry": 0.54, "Vzz_axis": "at 74° to its shortest bond (to O)", "isotope": "55Mn", "quadrupole_coupling_size_MHz": 66.5, "highest_NQR_line_MHz": 19.0}, "Cr1": {"Vzz_1e21_V_per_m2": 1.74, "asymmetry": 0.91, "isotope": "53Cr", "quadrupole_coupling_size_MHz": 6.33, "highest_NQR_line_MHz": 3.57}, "Cr2": {"Vzz_1e21_V_per_m2": -3.43, "asymmetry": 0.49, "isotope": "53Cr", "quadrupole_coupling_size_MHz": 12.5, "highest_NQR_line_MHz": 6.47}, "Cr3": {"Vzz_1e21_V_per_m2": 2.18, "asymmetry": 0.06, "isotope": "53Cr", "quadrupole_coupling_size_MHz": 7.92, "highest_NQR_line_MHz": 3.96}, "P1": {"Vzz_1e21_V_per_m2": 5.36, "asymmetry": 0.41}, "P2": {"Vzz_1e21_V_per_m2": 5.27, "asymmetry": 0.28}, "P3": {"Vzz_1e21_V_per_m2": 5.11, "asymmetry": 0.45}, "P4": {"Vzz_1e21_V_per_m2": 5.06, "asymmetry": 0.27}, "P5": {"Vzz_1e21_V_per_m2": -1.77, "asymmetry": 0.35}, "P6": {"Vzz_1e21_V_per_m2": 5.62, "asymmetry": 0.09}, "Te1": {"Vzz_1e21_V_per_m2": -97.8, "asymmetry": 0.15}, "Te2": {"Vzz_1e21_V_per_m2": -20.6, "asymmetry": 0.18}, "O1": {"Vzz_1e21_V_per_m2": 10.5, "asymmetry": 0.11, "isotope": "17O", "quadrupole_coupling_size_MHz": 6.5, "highest_NQR_line_MHz": 1.95}, "O2": {"Vzz_1e21_V_per_m2": 10.4, "asymmetry": 0.14, "isotope": "17O", "quadrupole_coupling_size_MHz": 6.45, "highest_NQR_line_MHz": 1.93}, "O3": {"Vzz_1e21_V_per_m2": 7.69, "asymmetry": 0.59, "isotope": "17O", "quadrupole_coupling_size_MHz": 4.76, "highest_NQR_line_MHz": 1.35}, "O4": {"Vzz_1e21_V_per_m2": 13.2, "asymmetry": 0.54, "isotope": "17O", "quadrupole_coupling_size_MHz": 8.18, "highest_NQR_line_MHz": 2.33}, "O5": {"Vzz_1e21_V_per_m2": 10.8, "asymmetry": 0.14, "isotope": "17O", "quadrupole_coupling_size_MHz": 6.71, "highest_NQR_line_MHz": 2.01}, "O6": {"Vzz_1e21_V_per_m2": 8.56, "asymmetry": 0.32, "isotope": "17O", "quadrupole_coupling_size_MHz": 5.3, "highest_NQR_line_MHz": 1.56}, "O7": {"Vzz_1e21_V_per_m2": -9.4, "asymmetry": 0.97, "isotope": "17O", "quadrupole_coupling_size_MHz": 5.82, "highest_NQR_line_MHz": 1.55}, "O8": {"Vzz_1e21_V_per_m2": -11.0, "asymmetry": 0.96, "isotope": "17O", "quadrupole_coupling_size_MHz": 6.81, "highest_NQR_line_MHz": 1.81}, "O9": {"Vzz_1e21_V_per_m2": 9.63, "asymmetry": 0.25, "isotope": "17O", "quadrupole_coupling_size_MHz": 5.96, "highest_NQR_line_MHz": 1.77}, "O10": {"Vzz_1e21_V_per_m2": 10.3, "asymmetry": 0.14, "isotope": "17O", "quadrupole_coupling_size_MHz": 6.37, "highest_NQR_line_MHz": 1.9}, "O11": {"Vzz_1e21_V_per_m2": 9.22, "asymmetry": 0.87, "isotope": "17O", "quadrupole_coupling_size_MHz": 5.71, "highest_NQR_line_MHz": 1.54}, "O12": {"Vzz_1e21_V_per_m2": -11.6, "asymmetry": 0.92, "isotope": "17O", "quadrupole_coupling_size_MHz": 7.21, "highest_NQR_line_MHz": 1.93}, "O13": {"Vzz_1e21_V_per_m2": 11.3, "asymmetry": 0.16, "isotope": "17O", "quadrupole_coupling_size_MHz": 7.02, "highest_NQR_line_MHz": 2.1}, "O14": {"Vzz_1e21_V_per_m2": 10.3, "asymmetry": 0.12, "isotope": "17O", "quadrupole_coupling_size_MHz": 6.36, "highest_NQR_line_MHz": 1.9}, "O15": {"Vzz_1e21_V_per_m2": 8.81, "asymmetry": 0.81, "isotope": "17O", "quadrupole_coupling_size_MHz": 5.45, "highest_NQR_line_MHz": 1.49}, "O16": {"Vzz_1e21_V_per_m2": 10.5, "asymmetry": 0.21, "isotope": "17O", "quadrupole_coupling_size_MHz": 6.48, "highest_NQR_line_MHz": 1.93}, "O17": {"Vzz_1e21_V_per_m2": 9.58, "asymmetry": 0.42, "isotope": "17O", "quadrupole_coupling_size_MHz": 5.93, "highest_NQR_line_MHz": 1.72}, "O18": {"Vzz_1e21_V_per_m2": 9.44, "asymmetry": 0.46, "isotope": "17O", "quadrupole_coupling_size_MHz": 5.84, "highest_NQR_line_MHz": 1.69}, "O19": {"Vzz_1e21_V_per_m2": 13.7, "asymmetry": 0.45, "isotope": "17O", "quadrupole_coupling_size_MHz": 8.48, "highest_NQR_line_MHz": 2.45}, "O20": {"Vzz_1e21_V_per_m2": 8.39, "asymmetry": 0.97, "isotope": "17O", "quadrupole_coupling_size_MHz": 5.2, "highest_NQR_line_MHz": 1.38}, "O21": {"Vzz_1e21_V_per_m2": 7.88, "asymmetry": 0.54, "isotope": "17O", "quadrupole_coupling_size_MHz": 4.88, "highest_NQR_line_MHz": 1.39}, "O22": {"Vzz_1e21_V_per_m2": 10.5, "asymmetry": 0.33, "isotope": "17O", "quadrupole_coupling_size_MHz": 6.49, "highest_NQR_line_MHz": 1.91}, "O23": {"Vzz_1e21_V_per_m2": 12.5, "asymmetry": 0.69, "isotope": "17O", "quadrupole_coupling_size_MHz": 7.73, "highest_NQR_line_MHz": 2.15}, "O24": {"Vzz_1e21_V_per_m2": 9.16, "asymmetry": 0.7, "isotope": "17O", "quadrupole_coupling_size_MHz": 5.67, "highest_NQR_line_MHz": 1.58}}}, "structure": {"cell": {"a": 8.463, "b": 8.495, "c": 8.665, "alpha": 61.42, "beta": 61.84, "gamma": 60.46}, "sites": [["Mn", "1a", 0, 0, 0], ["Cr", "1a", 0.2042, 0.1744, 0.4428], ["Cr", "1a", 0.4981, 0.4684, 0.5409], ["Cr", "1a", 0.7164, 0.6734, 0.9201], ["P", "1a", 0.1055, 0.7662, 0.7539], ["P", "1a", 0.3073, 0.5684, 0.2513], ["P", "1a", 0.4116, 0.0619, 0.7381], ["P", "1a", 0.5871, 0.8654, 0.2401], ["P", "1a", 0.8091, 0.3693, 0.7393], ["P", "1a", 0.8732, 0.2869, 0.2528], ["Te", "1a", 0.3494, 0.3302, 0.966], ["Te", "1a", 0.8712, 0.8406, 0.4343], ["O", "1a", 0.0148, 0.3142, 0.6121], ["O", "1a", 0.0221, 0.2787, 0.3083], ["O", "1a", 0.0541, 0.7732, 0.9415], ["O", "1a", 0.0979, 0.733, 0.248], ["O", "1a", 0.1493, 0.9335, 0.5891], ["O", "1a", 0.2588, 0.0106, 0.9119], ["O", "1a", 0.2923, 0.3979, 0.2441], ["O", "1a", 0.3025, 0.5813, 0.7459], ["O", "1a", 0.3058, 0.541, 0.4376], ["O", "1a", 0.393, 0.1049, 0.5553], ["O", "1a", 0.4083, 0.0494, 0.2398], ["O", "1a", 0.4095, 0.2511, 0.7435], ["O", "1a", 0.4619, 0.6316, 0.0848], ["O", "1a", 0.5546, 0.6981, 0.4077], ["O", "1a", 0.6127, 0.9166, 0.7381], ["O", "1a", 0.6673, 0.8347, 0.057], ["O", "1a", 0.6707, 0.3664, 0.6743], ["O", "1a", 0.6749, 0.312, 0.3901], ["O", "1a", 0.7422, 0.9082, 0.2608], ["O", "1a", 0.7519, 0.5752, 0.7343], ["O", "1a", 0.7843, 0.2345, 0.9362], ["O", "1a", 0.8751, 0.4267, 0.0603], ["O", "1a", 0.9382, 0.0723, 0.2506], ["O", "1a", 0.9618, 0.7188, 0.7378]], "relaxed_in": "r²SCAN+U (U = 1.7 eV on Mn and 1 eV on Cr)", "starting_structure": "a calculated one from the Materials Project"}, "ground_state": {"method": "r²SCAN+U", "program": "dft", "energy_above_hull_meV_per_atom": 95, "magnetic_order": "ferrimagnetic", "kind_of_order_is_decided_in_this_method": false}, "notes_on_the_results": {"notes": ["By Löwdin's projections, Mn's d orbitals hold 5.21 electrons, and dxy + dx²−y² − (dxz + dyz)/2 − dz² is +0.04, with z along the axis of Vzz. These counts move charge from anions to cations, so they compare only between sites with like neighbours, and to about 0.03 electron. A positive imbalance makes Vzz more positive, but uneven p orbitals, which aren't counted, often outweigh it.", "Where the asymmetry is near 1, Vzz's sign and axis say little.", "The remaining notes are on the crystal's structure and ground state.", "The crystal's relaxation began in space group R3 with 36 atoms in the primitive cell, and didn't keep that symmetry.", "The magnetic order is undecided, since the states that were compared may fill their orbitals differently.", "The ground state's band edges weren't searched for again with spin–orbit coupling, so its gap with that may be too wide."]}, "run_times": {"this_property": ["r²SCAN+U single point with electric field gradients (72 atoms, 64 k-points, spin-polarised): 16 min on 16 vCPUs (AMD EPYC).", "r²SCAN+U single point (72 atoms, 64 k-points, spin-polarised): 23 min on 16 vCPUs (AMD EPYC).", "Together these used 10 vCPU-hours."]}}